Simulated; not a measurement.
{"formula": "Y2Au3Ga5", "space_group": "Cmc2_1", "property": "Bader charges", "method": {"name": "r²SCAN, with Bader's analysis of the density", "program": "our DFT code", "known_error": "In our tests on over 100 crystals, our DFT code's and VASP's mean charges of an element differed by 0.01 e in the median, and by about 0.3 e at most, in perchlorates, where our DFT code's match a calculation with all the electrons."}, "notes": ["Sites are numbered by element in the order of the structure's list, and are given only where an element's atoms differ by 0.05 e or more.", "A Bader charge is not an oxidation state: in a salt it's usually smaller, and in an alloy it also counts how the atoms share the space.", "Our own script averages the atoms' charges, and gives any maximum of the density on a bond between two like atoms of a non-metal or metalloid to those atoms.", "Electrons between the atoms, as in an electride, count as an atom's unless the density has a maximum there.", "The values leave out spin–orbit coupling."], "values": {"mean_charges_e": {"Y": 1.72, "Au": -1.41, "Ga": 0.16}, "charges_of_unlike_sites_e": {"Au1": -1.42, "Au2": -1.31, "Au3": -1.51, "Ga1": 0.04, "Ga2": 0.08, "Ga3": 0.28, "Ga4": 0.34, "Ga5": 0.06}, "mean_basin_volumes_Å3": {"Y": 15.5, "Au": 25.2, "Ga": 16.6}}, "structure": {"cell": {"a": 4.358, "b": 24.88, "c": 6.997}, "sites": [["Y", "4a", 0, 0.0173, 0], ["Y", "4a", 0, 0.3251, 0.0084], ["Au", "4a", 0, 0.1073, 0.7298], ["Au", "4a", 0, 0.2779, 0.5185], ["Au", "4a", 0, 0.4476, 0.785], ["Ga", "4a", 0, 0.1043, 0.3437], ["Ga", "4a", 0, 0.2065, 0.2225], ["Ga", "4a", 0, 0.2076, 0.8124], ["Ga", "4a", 0, 0.3826, 0.4815], ["Ga", "4a", 0, 0.4499, 0.1746]], "relaxed_in": "r²SCAN", "starting_structure": "a calculated one from the Alexandria database"}, "ground_state": {"method": "r²SCAN", "program": "our DFT code", "energy_above_hull_meV_per_atom": 0, "magnetic_order": "none"}, "run_times": {"this_property": ["Our DFT code, r²SCAN single point with Bader charges (20 atoms, 288 k-points): 30 s on 16 vCPUs (AMD EPYC)."]}}